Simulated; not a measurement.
{"formula": "RhPd14Ag", "space_group": "Amm2", "property": "magnetocrystalline anisotropy and orbital moments", "method": {"name": "r²SCAN with spin–orbit coupling, in the projected form, by second variation, summed by tetrahedra, without the spins' canting", "program": "dft", "known_error": "On 20 ferromagnetic metals in our tests, given their measured structures and orders, it had the measured easy direction for 16 and the anisotropy constant within a factor of two for 10, but another order can reverse its sign. r²SCAN has no unique form for spins that can tilt. On 60 random magnets with small cells, in the DFT code but with smearing, older PAW data and coarser k-meshes, the spin–orbit part in its multicollinear form, which we trust less, differed from the projected form's by a median of 21%, and had the other sign for 6."}, "notes": ["The anisotropy is for 0 K, and includes the dipolar energy. We haven't tested the orbital moments against measurements.", "An element's sites are numbered as they come in the structure.", "The remaining notes are on the crystal's structure and ground state.", "r²SCAN can give a metal moments that are too large, or that the real one lacks, and can choose the wrong order."], "caution": "Some of these results are doubtful; see the notes after them.", "values": {"anisotropy_constant_MJ_per_m3": 0.18, "anisotropy_energy_meV_per_magnetic_atom": 0.27, "easy_axis": "b", "hard_axis": "a", "direction_is_clear_of_the_k_point_error": false, "spin_magnetisation_T": 0.34, "orbital_moments_μB": {"spins along b": {"Rh": 0.12, "Pd1": 0.067, "Pd2": 0.041, "Pd3": 0.053, "Pd4": 0.053, "Pd5": 0.048, "Pd6": 0.059, "Pd7": 0.05, "Ag": 0.003}, "spins along c": {"Rh": 0.139, "Pd1": 0.065, "Pd2": 0.04, "Pd3": 0.05, "Pd4": 0.051, "Pd5": 0.055, "Pd6": 0.059, "Pd7": 0.051, "Ag": 0.004}}}, "structure": {"cell": {"a": 9.089, "b": 5.533, "c": 9.59}, "sites": [["Rh", "2a", 0, 0, 0], ["Pd", "2b", 0.5, 0, 0.1674], ["Pd", "2b", 0.5, 0, 0.6681], ["Pd", "4c", 0.247, 0, 0.835], ["Pd", "4c", 0.2523, 0, 0.3337], ["Pd", "4d", 0, 0.2496, 0.2502], ["Pd", "4e", 0.5, 0.2497, 0.9176], ["Pd", "8f", 0.2489, 0.2479, 0.0839], ["Ag", "2a", 0, 0, 0.4996]], "relaxed_in": "r²SCAN", "starting_structure": "a calculated one from the Alexandria database"}, "ground_state": {"method": "r²SCAN", "program": "dft", "energy_above_hull_meV_per_atom": 41, "magnetic_order": "ferromagnetic"}, "notes_on_the_results": {"notes": ["Spin–orbit coupling is added to the collinear state by second variation. In r²SCAN the spin moments within atomic spheres are Rh 1.37, Pd1 0.44, Pd2 0.42, Pd3 0.43, Pd4 0.41, Pd5 0.41, Pd6 0.46, Pd7 0.42 μB. The magnetic atoms are taken to be those of Rh.", "The easiest direction comes out as b. Spins along c cost 0.269 meV per magnetic atom more, and along a, the hardest, 0.283. The barrier between the first two is K = 0.179 MJ/m³, to within about 0.123 from the k-points and how they are summed. K is too near its error, so which direction is easier isn't settled.", "In meV per magnetic atom, the energy along c less that along b is made of +0.168 from spin–orbit coupling in second variation with smearing, +0.106 from removing the smearing and −0.005 from the dipolar fields between the atoms (without a sample's shape). Half the change in each element's spin–orbit energy is Rh −0.127, Pd +0.130, Ag +0.086. That splits what two elements cause together equally between them, and would add up to the first part if second order were exact. Here the shares add up to +0.089, which is far from it, so they are at best a rough guide to which element causes the anisotropy.", "Orbital moments are means over a site's atoms, projected on orthogonalised (Löwdin) atomic orbitals, in second variation, and positive where parallel to the atom's spin.", "The anisotropy field 2|K|/M would be 1.32 T and the hardness 1.39, but no field, magnetic hardness or energy product is given as a value, since K's sign isn't settled.", "The dipolar part is summed over the spin density of the run without spin–orbit coupling. It leaves out each atom's field on itself, taking an atom to be all the points that lie nearest to it.", "In its projected form, r²SCAN sees the spin density only along the direction that is being tested, so a tilt of the spins away from that direction has no exchange field. Symmetry lets the spins cant when they lie along some of these directions. The projected form leaves out the energy of that canting, which can exceed the whole anisotropy, and reverse its sign.", "The finest k-mesh has 5,292 points. The directions' energies are summed on it by tetrahedra, which have no smearing but converge more slowly with the k-mesh. The density, the spin and orbital moments and the elements' shares have a Gaussian smearing of 0.1 eV. The PAW data and the cutoff, of 495 eV, are the defaults of the DFT code.", "The remaining notes are on the crystal's structure and ground state.", "The ground state leaves out spin–orbit coupling, which is strong on Rh, and can change or remove the moments, and with them the order and any gap."]}, "run_times": {"this_property": ["r²SCAN single point (16 atoms, 196 k-points, spin-polarised): 58 s on 8 vCPUs (Intel Xeon).", "NumPy and SciPy, dipolar sum over the spin density: 6 s on 8 vCPUs (Intel Xeon).", "r²SCAN single point with force-theorem magnetic anisotropy, continued from the converged state, 2 runs (16 atoms, 196 k-points, spin-polarised): 7.6 min (1,568-point k-mesh for the non-self-consistent bands) and 20 min (5,292-point k-mesh for the non-self-consistent bands) on 8 vCPUs (Intel Xeon).", "Together these used 3.8 vCPU-hours."]}}